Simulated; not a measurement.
{"formula": "Ta2Ir2In", "space_group": "P4/mbm", "property": "relaxed structure and formation energy", "method": {"name": "r²SCAN", "program": "dft", "known_error": "On alloys and other crystals with few anions or none in our tests, it missed measured formation enthalpies by 0.05 eV per atom and volumes by 1.5% on average. Its competing phases and elements may have used any of our builds. Put on one zero, their energies agreed within 0.13 meV per atom in nine of ten, but about one magnetic run in fifty ended in another state."}, "notes": ["A learned potential took the relaxation's first steps, and DFT finished it. No distortion of lower symmetry was looked for, except any that an order of spins or orbitals brings, so the crystal may be unstable against one.", "The values with spin–orbit coupling rest on a further run, with no atom moved. All the others leave it out.", "The hull is built from a list of measured and predicted phases of these elements, in the same method. Most of those were relaxed by a learned potential and then loosely by DFT, which in a few left the potential's cell as it was.", "In our tests the cohesive energies of 22 transition metals missed by 0.4 eV per atom on average, and a compound carries its elements' errors in proportion.", "The states at the Fermi level are averaged over about 0.1 eV.", "The formation energy is relative to bcc Ta, fcc Ir and tetragonal In.", "Our list of phases has no other structure of this formula, so none was compared."], "values": {"formation_energy_eV_per_atom": -0.49, "energy_above_hull_meV_per_atom": 46, "cohesive_energy_eV_per_atom": 7.0, "band_gap_eV": 0.0, "states_at_fermi_level_per_eV_per_atom": 0.49, "unenhanced_sommerfeld_coefficient_mJ_per_K2_per_mol_of_atoms": 1.15, "density_g_per_cm3": 16.38, "volume_Å3_per_atom": 17.46, "magnetic_order": "none", "formation_energy_with_spin_orbit_eV_per_atom": -0.493, "band_gap_with_spin_orbit_eV": 0.0, "states_at_fermi_level_with_spin_orbit_per_eV_per_atom": 0.51, "dimensions_of_bonding": 3, "is_polar": false, "nearest_neighbours_Å": {"Ta–Ir": 2.7, "In–In": 2.92}, "neighbours": {"Ta": "6 Ir at 2.70 Å, 2 Ta at 2.92 Å and 4 In at 3.25 Å", "Ir": "6 Ta at 2.70 Å, 3 Ir (1 at 2.86 and 2 at 2.92 Å) and 2 In at 3.02 Å", "In": "2 In at 2.92 Å, 4 Ir at 3.02 Å and 8 Ta at 3.25 Å"}, "lowest_mixture_of_other_formulas": [{"formula": "TaIr", "space_group": "Cmcm", "share_of_atoms": 0.6, "formation_energy_eV_per_atom": -0.652, "structure_is_by_analogy": true}, {"formula": "IrIn3", "space_group": "Pnma", "share_of_atoms": 0.267, "formation_energy_eV_per_atom": -0.269, "structure_is_from": "the Materials Project"}, {"formula": "Ta3Ir", "space_group": "Pm-3n", "share_of_atoms": 0.133, "formation_energy_eV_per_atom": -0.542, "structure_is_by_analogy": true}], "energy_above_that_mixture_meV_per_atom": 46}, "structure": {"cell": {"a": 7.726, "c": 2.925}, "sites": [["Ta", "4g", 0.1611, 0.6611, 0], ["Ir", "4h", 0.369, 0.869, 0.5], ["In", "2b", 0, 0, 0.5]], "relaxed_in": "r²SCAN", "before_relaxation": {"source": "a calculated one from the Alexandria database", "space_group": "P4/mbm", "cell": {"a": 7.769, "c": 2.948}, "sites": [["Ta", "4g", 0.1613, 0.6613, 0], ["Ir", "4h", 0.369, 0.869, 0.5], ["In", "2b", 0, 0, 0.5]]}}, "notes_on_the_results": {"notes": ["The TaIr in the mixture lies 11 meV per atom below a measured form, which is in space group Pmma (COD 1523600).", "No lower state came from starting with parallel or opposed spins."]}, "run_times": {"relaxation_and_ground_state": ["The learned potential PET-MAD, first guess at the structure, which DFT may not use (10 atoms): 12 s on 4 vCPUs (Intel Xeon).", "r²SCAN single point, 10 runs: from 7 s (10 atoms, 192 k-points, light settings) to 34 s (20 atoms, 96 k-points, spin-polarised, light settings) on 4 vCPUs (AMD EPYC), summing to 2.7 min.", "r²SCAN single point (20 atoms, 96 k-points, spin-polarised, light settings): 18 s on 16 vCPUs (Intel Xeon).", "r²SCAN relaxation (10 atoms, 224 k-points, 5 steps): 16 s on 4 vCPUs (AMD EPYC).", "r²SCAN single point with band energies (10 atoms, 252 k-points, bands at 148 k-points): 14 s on 16 vCPUs (AMD EPYC).", "r²SCAN single point with density of states (10 atoms, 108 k-points, 864-point k-mesh for the density of states): 23 s on 4 vCPUs (AMD EPYC).", "r²SCAN+SOC single point with density of states (10 atoms, 108 k-points, 864-point k-mesh for the density of states): 22 s on 16 vCPUs (AMD EPYC).", "Together these used 29 vCPU-minutes."]}}